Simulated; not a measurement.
{"subject": "InSb with Y on 3.12% of the In sites (4.5×10²⁰ cm⁻³)", "series": ["Dopants on 3.12% of the In sites of InSb (4.5×10²⁰ cm⁻³)", "Y on In in InSb"], "host": {"name": "InSb", "space_group": "F-43m", "conventional_vectors_ang": {"a": [6.521, 0.0, 0.0], "b": [0.0, 6.521, 0.0], "c": [0.0, 0.0, 6.521]}, "about": "Its lattice was relaxed beforehand in our DFT code, with r²SCAN+rVV10.", "conduction_edge_at": "Γ", "valence_edge_at": "Γ"}, "cell": {"about": "One neutral dopant in a periodic cell with the undoped lattice, so the dopants form an ordered array, all of them substitutional, with no pairs, clusters or compensating defects. It doesn't show whether so much can be dissolved, or how much of it would be active in a real sample. In particular, one neutral dopant can't form a negative DX centre by taking another's electron.", "formula": "In31Sb32Y", "nearest_dopants_apart_ang": 13.0, "vectors_ang": [[13.041, 0.0, 0.0], [0.0, 13.041, 0.0], [0.0, 0.0, 13.041]]}, "structure": {"method": "r²SCAN in VASP 6.6.1 (our patched build), on a k-mesh of 3×3×3, through Γ, with our own optimiser. PBEsol first relaxed 6 starts with no symmetry in a cell of 64 atoms: the dopant on its site, with its neighbours moved out or in, with a bond broken in either of two ways, and shaken. r²SCAN then relaxed the lowest few there, each with the symmetry that it nearly had, and the best once more with no symmetry and a bond stretched. A form with less symmetry is taken only if it's lower by about 0.03 eV. In r²SCAN, a dopant whose valence differs from the replaced atom's began with a moment, and unless one is given lost it, or was lower without it. A hybrid's own relaxation, which wasn't run, might trap a carrier that this leaves free.", "site": "In site, beside 4 Sb", "point_group": "-43m", "keeps_the_site's_symmetry": true, "dopant's_move_ang": 0.0, "bonds_ang": ["Sb 2.957", "Sb 2.957", "Sb 2.957", "Sb 2.957"], "the_replaced_atom's_bonds_ang": ["Sb 2.824", "Sb 2.824", "Sb 2.824", "Sb 2.824"], "atoms_near_the_dopant_ang": ["Y 0.000 0.000 0.000", "Sb -1.707 1.707 -1.707", "Sb -1.707 -1.707 1.707", "Sb 1.707 1.707 1.707", "Sb 1.707 -1.707 -1.707"]}, "lattice_strain": {"method": "r²SCAN in VASP 6.6.1 (our patched build): the doped cell's stress, less the undoped cell's and corrected for the plane waves' cutoff and the forces left on its atoms, over the host's stiffness. This is the strain that would free the cell, to first order, averaged over the dopant's orientations. It includes the free carriers' own effect. The bands below are at the undoped lattice, and the gap's further change is the undoped host's under this strain, in r²SCAN.", "known_error": "Against measured lattices, for 17 dopants in Si, Ge, diamond, GaAs, GaSb and two oxides, the median error in the strain over the dopants' density was 0.25 Å³, or 9%, with every sign right, which passed our check. In those oxides, Nb's in SrTiO₃ was 1% too large, and Sn's in In₂O₃ 37% too small. It has no layered host.", "mean_linear_strain_percent": 0.22, "linear_strain_over_the_dopants'_density_ang3": 4.87, "gap's_further_change_eV": -0.04}, "bands": {"method": "Each method is a self-consistent run in VASP 6.6.1 (our patched build) on the structure above, with a Gaussian smearing of 0.08 eV and no spin–orbit coupling. Our own script unfolds its orbitals by projecting them on the host's Bloch states. A doped cell's band edge is where most of the weight of the host's edge state has gone, so the dopant's own states may lie in the gap beyond it. Where the dopant splits degenerate states, an edge or valley is the mean of those that fold onto one k-point of the cell. Changes are from the same cell with no dopant, and an edge's own shift is against the mean potential at the cores of the host's atoms beyond the dopant's neighbours. A share on an atom is that of the weight within all the atoms' spheres. Carriers count as free where over half of their orbital (or 35%, if that gives a whole number of them) lies on the host's few states nearest the edge, or nearly all on its nearest dozen, and the edge itself holds some. Two filled orbitals that share one such state evenly count as one. The plane waves reach 330 eV, with the PAW files In_d_GW, Sb_GW and Y_sv. The array folds host states near the conduction edge onto each other, and the dopant's self-consistent potential mixes them. The scattering potential is the root-mean-square matrix element between those that first become nearly level, about 0.74 eV from the edge and 0.83 Å⁻¹ apart, times the cell's volume. Where a second band is nearly level at the same wavevector, the mean includes the element with it too, which may be zero by symmetry. In the Born approximation the rate of scattering between them goes as its square. It isn't a mobility, and says nothing of scattering between other states. It's left out where the dopant mixes them strongly with further levels. Levels are from the doped cell's valence edge, and their ranges are over the k-points that were run. The dopant's own are the states with over a quarter of their weight on it, within the energies that were looked at.", "known_error": "For 11 isovalent dopants in tetrahedral hosts and In₂O₃, HSE06's change of gap, with the lattice free, always had the measured sign, and a median error of 0.02 eV, or 18% (15 to 34% in the meta-GGAs). It missed our check on the differences between one host's dopants. In our tests on F in ZnO and Al in Si, a cutoff of 620 eV with finer grids moved the meta-GGAs' change of gap, Fermi level and mass by at most 1%. For Al in 54 atoms of Si, a finer k-mesh moved HSE06's by 3%, 1% and under 1%. The array's shape matters. For 147 dopants in two shapes of cell, scaled to one concentration, r²SCAN's change of gap differed by a median of 0.012 eV (28% of it), and for one in ten by over 0.04 eV, or more than its own size. ", "HSE06, a screened hybrid": {"k_mesh": "2×2×2, shifted off Γ", "spin": "It was run without spin.", "outcome": "It gives no free carriers.", "undoped_gap_eV": 0.317, "gap_change_eV": 0.144, "conduction_edge": {"shift_eV": 0.078, "weight_kept_percent": 92, "on_the_dopant_percent": 0.2}, "valence_edge": {"shift_eV": -0.066, "weight_kept_percent": 97, "on_the_dopant_percent": 2.1}, "gap_between_the_cell's_filled_and_empty_bands_at_the_k_points_run_eV": 0.461, "conduction_band_at_the_level_that_one_electron_for_each_dopant_would_reach": {"slope_over_the_undoped_band's": 0.97, "at_each_pair_of_k_points": [0.97, 0.97], "with_only_the_seven_nearest_put_down_to_the_array": 0.96, "with_the_array's_own_slowing": 0.94, "weight_kept_percent": 93, "on_the_dopant_percent": 1.3, "mostly_in_its_shell": "d", "on_the_replaced_atom_when_undoped_percent": 1.7}, "scattering_potential_for_electrons_eV_ang3": 120.0, "dopant's_own_levels": [{"shell": "d", "lies": "in the conduction band", "filled_percent": 0, "on_the_dopant_percent": 29}], "energies_looked_at_eV": [-1.1, 2.7]}, "r²SCAN, a meta-GGA": {"k_mesh": "6×6×6, shifted off Γ", "spin": "It was run without spin.", "outcome": "It gives no free carriers.", "gap_change_eV": 0.144, "conduction_edge": {"shift_eV": 0.078, "weight_kept_percent": 91, "on_the_dopant_percent": 0.3}, "valence_edge": {"shift_eV": -0.066, "weight_kept_percent": 96, "on_the_dopant_percent": 2.4}, "gap_between_the_cell's_filled_and_empty_bands_at_the_k_points_run_eV": 0.25, "conduction_band_at_the_level_that_one_electron_for_each_dopant_would_reach": {"slope_over_the_undoped_band's": 0.96, "at_each_pair_of_k_points": [0.97, 0.96], "with_only_the_seven_nearest_put_down_to_the_array": 0.95, "with_the_array's_own_slowing": 0.94, "weight_kept_percent": 92, "on_the_dopant_percent": 1.5, "mostly_in_its_shell": "d", "on_the_replaced_atom_when_undoped_percent": 1.7}, "scattering_potential_for_electrons_eV_ang3": 120.0, "dopant's_own_levels": [{"shell": "d", "lies": "in the conduction band", "mean_eV": 1.58, "range_eV": [1.4, 1.75], "filled_percent": 0, "on_the_dopant_percent": 33}], "energies_looked_at_eV": [-1.0, 2.2]}, "TASK, a meta-GGA made for band gaps": {"k_mesh": "6×6×6, shifted off Γ", "spin": "It was run without spin.", "outcome": "It gives no free carriers.", "gap_change_eV": 0.156, "conduction_edge": {"shift_eV": 0.089, "weight_kept_percent": 91, "on_the_dopant_percent": 0.2}, "valence_edge": {"shift_eV": -0.066, "weight_kept_percent": 97, "on_the_dopant_percent": 2.0}, "conduction_band_at_the_level_that_one_electron_for_each_dopant_would_reach": {"slope_over_the_undoped_band's": 0.98, "at_each_pair_of_k_points": [0.99, 0.98], "with_only_the_seven_nearest_put_down_to_the_array": 0.98, "with_the_array's_own_slowing": 0.96, "weight_kept_percent": 93, "on_the_dopant_percent": 1.1, "mostly_in_its_shell": "d", "on_the_replaced_atom_when_undoped_percent": 1.5}, "scattering_potential_for_electrons_eV_ang3": 120.0, "dopant's_own_levels": [{"shell": "d", "lies": "in the conduction band", "mean_eV": 2.1, "range_eV": [1.91, 2.27], "filled_percent": 0, "on_the_dopant_percent": 33}], "energies_looked_at_eV": [-1.1, 2.7]}, "LAK, a meta-GGA made for gaps and bonding": {"k_mesh": "6×6×6, shifted off Γ", "spin": "It was run without spin.", "outcome": "It gives no free carriers.", "gap_change_eV": 0.139, "conduction_edge": {"shift_eV": 0.072, "weight_kept_percent": 91, "on_the_dopant_percent": 0.2}, "valence_edge": {"shift_eV": -0.067, "weight_kept_percent": 96, "on_the_dopant_percent": 2.4}, "conduction_band_at_the_level_that_one_electron_for_each_dopant_would_reach": {"slope_over_the_undoped_band's": 0.96, "at_each_pair_of_k_points": [0.96, 0.96], "with_only_the_seven_nearest_put_down_to_the_array": 0.95, "with_the_array's_own_slowing": 0.93, "weight_kept_percent": 92, "on_the_dopant_percent": 1.9, "mostly_in_its_shell": "d", "on_the_replaced_atom_when_undoped_percent": 1.6}, "scattering_potential_for_electrons_eV_ang3": 120.0, "dopant's_own_levels": [{"shell": "d", "lies": "in the conduction band", "mean_eV": 1.68, "range_eV": [1.51, 1.85], "filled_percent": 0, "on_the_dopant_percent": 35}], "energies_looked_at_eV": [-1.0, 2.3]}}, "run_times": ["PBEsol relaxation of a doped cell in VASP, 6 runs (64 atoms): 273 to 614 s each on 8 vCPUs (AMD EPYC, Intel Xeon).", "r²SCAN relaxation of a doped cell in VASP, 2 runs (64 atoms): 714 to 2,257 s each on 32 vCPUs (Intel Xeon).", "r²SCAN stress of the doped cell in VASP (64 atoms): 1,534 s on 32 vCPUs (AMD EPYC).", "r²SCAN stress of the undoped cell in VASP (64 atoms): 1,483 s on 32 vCPUs (AMD EPYC).", "r²SCAN bands of the doped cell in VASP (64 atoms): 999 s on 32 vCPUs (Intel Xeon).", "r²SCAN bands of the undoped cell in VASP (64 atoms): 1,337 s on 32 vCPUs (AMD EPYC).", "TASK bands of the doped cell in VASP (64 atoms): 1,523 s on 32 vCPUs (Intel Xeon).", "TASK bands of the undoped cell in VASP (64 atoms): 1,021 s on 32 vCPUs (Intel Xeon).", "LAK bands of the doped cell in VASP (64 atoms): 864 s on 32 vCPUs (AMD EPYC).", "LAK bands of the undoped cell in VASP (64 atoms): 1,173 s on 32 vCPUs (AMD EPYC).", "HSE06 bands of the doped cell in VASP (64 atoms): 5,982 s on 32 vCPUs (AMD EPYC).", "HSE06 bands of the undoped cell in VASP (64 atoms): 4,522 s on 32 vCPUs (Intel Xeon)."]}